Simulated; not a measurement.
{"formula": "Cd4TeS3", "space_group": "R3m", "property": "refractive index and optical absorption", "method": {"name": "r²SCAN+rVV10 by independent particles, moved to HSE06's gap, without excitons, local fields, phonons or spin–orbit coupling", "program": "dft", "known_error": "In our test on PbTe, whose gap spin–orbit coupling nearly closes, this method falsely made it a solar cell of 28% efficiency."}, "notes": ["The remaining notes are on the crystal's structure and ground state.", "With spin–orbit coupling a gap in r²SCAN+rVV10 is usually too narrow, so it needn't be nearer the real one than the gap without."], "caution": "Some of these results are doubtful; see the notes after them.", "structure": {"cell": {"a": 4.249, "c": 41.766}, "sites": [["Cd", "3a", 0, 0, 0], ["Cd", "3a", 0, 0, 0.2364], ["Cd", "3a", 0, 0, 0.4906], ["Cd", "3a", 0, 0, 0.745], ["Te", "3a", 0, 0, 0.3038], ["S", "3a", 0, 0, 0.0603], ["S", "3a", 0, 0, 0.5514], ["S", "3a", 0, 0, 0.8058]], "relaxed_in": "r²SCAN+rVV10", "starting_structure": "a calculated one from the Alexandria database"}, "values": {"refractive_index_at_long_wavelengths": 2.49, "electronic_permittivity": 6.18, "refractive_index_at_589_nm": 2.63, "refractive_index_at_589_nm_by_polarisation": {"across c": 2.59, "along c": 2.7}, "birefringence_at_long_wavelengths": 0.033, "birefringence_at_589_nm": 0.106, "abbe_number": null, "onset_of_direct_absorption_at_1_per_μm_eV": 0.7, "onset_above_band_gap_eV": 0.03, "onset_of_direct_absorption_at_10_per_μm_eV": 3.26, "direct_absorption_at_589_nm_per_μm": 2.4, "efficiency_of_an_ideal_solar_cell_0.5_μm_thick_by_direct_absorption_percent": 16.1}, "ground_state": {"method": "r²SCAN+rVV10", "program": "dft", "energy_above_hull_meV_per_atom": 39, "magnetic_order": "none"}, "notes_on_the_results": {"notes": ["Spin–orbit coupling takes much of HSE06's gap, so this spectrum, which lacks it, may be far from the real one.", "Every transition is moved up by 0.46 eV, which makes the least direct gap 0.67 eV, as in HSE06. That is also its band gap.", "The transition across r²SCAN+rVV10's least direct gap, at Γ, is weak: its Kane energy 2|p|²/m is 0.85 eV, as a mean over polarisations (1.3 across c and 0.00 along c). That is summed over the 2 transitions within about 0.03 eV of the lowest. The first transition at that point whose mean Kane energy is 1 eV or more lies 1.13 eV higher.", "Some polarisation reaches 1 per μm at 0.68 eV, and at 1.80 eV all of them do, a spread of 1.12 eV. By axis, it is first reached at 0.68 eV across c and 1.80 eV along c.", "Up to 8 eV, the mean ε₂, smoothed, has peaks of 0.69 at 0.8 eV and 9.9 at 6.2 eV.", "Light of 589 nm lies above the direct gap, so the index there is the real part of a complex one, which we haven't tested and which can change fast with the wavelength. The mean index rises by 0.0847 from 656 to 486 nm, for an Abbe number of 19.2, which doesn't count, since the crystal absorbs at or near those wavelengths.", "Sunlight (AM1.5G) offers 61.1 mA/cm² above the band gap of 0.67 eV, of which a film 500 nm thick on a mirror, with no reflection at its front, absorbs 45.0. With only the radiative loss of a perfect absorber with that gap, a film's efficiency would be 16.1%. That is as uncertain as the absorption near the edge.", "The shift exceeds the gap that it corrects, so the strength of the absorption near the edge is uncertain. If p, d or f levels of Te form a band edge, spin–orbit coupling mixes them, which can brighten a weak or forbidden transition, though not one that parity forbids, and can shrink the spread between polarisations.", "Spin–orbit coupling, which is left out, narrows the least direct gap by 0.31 eV, and may move the onsets by as much. The absorption at 589 nm could then be much stronger. A solar cell's efficiency could be far from this one.", "The onsets share the error of HSE06's gap. In our tests on 27 semiconductors to which it gave under 1 eV, HSE06 missed the measured gap by 0.2 eV on average.", "The remaining notes are on the crystal's structure and ground state.", "In r²SCAN+rVV10, a gap as narrow as this crystal's is often half the real one, or less."]}, "run_times": {"this_property": ["HSE06 single point (8 atoms, 100 k-points): 28 s on 16 vCPUs (AMD EPYC).", "HSE06 single point with band energies (8 atoms, 100 k-points, bands at 3 k-points): 65 s on 16 vCPUs (AMD EPYC).", "r²SCAN+rVV10 single point with independent-particle optics, 2 runs (8 atoms, 169 k-points): 19 s (1 k-point for the optics, 11 empty bands) and 1.9 min (40 empty bands) on 4 vCPUs (AMD EPYC).", "Together these used 34 vCPU-minutes."]}}